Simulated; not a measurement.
{"formula": "Y2CoSn6", "space_group": "Cmmm", "property": "orbital make-up of the electronic states", "method": {"name": "r²SCAN, with Löwdin's projections of the states", "program": "our DFT code", "known_error": "In our tests on 61 crystals, our DFT code and VASP agreed within 0.05 eV on a centre and 1 point on a share nine times in ten, but another choice of orbitals often changes a share by 10 to 60% of itself, and typically moves a centre by 0.1 eV, or by 0.3 for an early metal's d and 0.7 for a metal's p."}, "notes": ["Our DFT code projects the states on free atoms' orbitals, made orthogonal by Löwdin's method, and our own script averages over energy, so counts and shares are approximate.", "A shell's centre is the mean energy of the middle 80% of its filled states, over all its element's atoms, and its marks are the means around their 10% and 90% points. Its count includes its share of the bonds, so a formally empty shell has one too.", "Energies are from the Fermi level, and states are counted down to −12 eV, or −17 for Y 4d, Sn 5s and Sn 5p. A shell may have gaps between its marks, so its centre is a mean and needn't be a level. Weight in a distant band can pull a mark far out, and the centre too.", "Densities of states are of both spins, and are converged to about 5%, except beside narrow peaks and in dips. Those at the Fermi level are averaged over about 0.1 eV, so beside a steep edge they take in its tail.", "The rest of the states lies in shells that aren't named, such as most elements' outer s, or in no orbital, as between the atoms. Most metals' empty p shells aren't projected on, so their neighbours' counts and shares take in part of that weight.", "The d shell of Y is wide enough to take in part of the neighbours' states, so its weight in the filled states and at the Fermi level can be too high.", "These states are calculated without spin–orbit coupling, which would split Sn 5p.", "The remaining notes are on the crystal's structure and ground state.", "r²SCAN puts the magnetic metals Cr, Fe and Co too low in energy beside many of their compounds, so one that has been made can seem unstable, most of all where that element is among its competing phases. r²SCAN puts grey tin, the reference for Sn, about 0.1 eV per atom too far below white tin, the metal (against the real difference in Mehl et al., arXiv:2010.07168). So a metal's formation energy can be about 0.1 eV too high for each Sn atom, as our fit to measured intermetallics also finds, with a wide scatter. That changes its energy above the hull only where elemental Sn is a competing phase."], "structure": {"cell": {"a": 4.303, "b": 22.967, "c": 4.398}, "sites": [["Y", "4i", 0, 0.1755, 0], ["Co", "2c", 0.5, 0, 0.5], ["Sn", "4i", 0, 0.434, 0], ["Sn", "4j", 0, 0.067, 0.5], ["Sn", "4j", 0, 0.2933, 0.5]], "relaxed_in": "r²SCAN", "starting_structure": "a calculated one from the Open Quantum Materials Database"}, "values": {"filled_shells": {"Y 4d": {"electrons_per_atom": 2.2, "centre_eV": -2.12, "lower_mark_eV": -6.9, "upper_mark_eV": -0.4}, "Co 3d": {"electrons_per_atom": 8.1, "centre_eV": -1.23, "lower_mark_eV": -2.9, "upper_mark_eV": -0.5}, "Sn 5s": {"electrons_per_atom": 1.4, "centre_eV": -7.34, "lower_mark_eV": -9.9, "upper_mark_eV": -3.1}, "Sn 5p": {"electrons_per_atom": 2.7, "centre_eV": -2.93, "lower_mark_eV": -7.4, "upper_mark_eV": -0.8}}, "states_at_the_fermi_level_per_eV_per_atom": 0.4, "mean_states_per_eV_per_atom_in_ranges_from_the_fermi_level": {"−1.5 to 0 eV": 0.9, "−0.3 to 0 eV": 0.51, "0 to 0.3 eV": 0.36, "0 to 1.5 eV": 0.36}, "shares_at_the_fermi_level_percent": {"Sn 5p": 43, "Y 4d": 27, "Co 3d": 20, "Sn 5s": 6, "the rest": 4}, "states_at_the_fermi_level_per_eV_per_atom_of_its_element": {"Y 4d": 0.48, "Co 3d": 0.71, "Sn 5s": 0.036, "Sn 5p": 0.25}}, "ground_state": {"method": "r²SCAN", "program": "our DFT code", "energy_above_hull_meV_per_atom": 15, "magnetic_order": "none"}, "notes_on_the_results": {"notes": ["Within 1.5 eV of the Fermi level the density of states, per eV and atom and averaged over about 0.1 eV, is highest (1.46) at −1.05 eV. It stays above half of that from −1.88 to −0.43 eV, which reaches beyond those 1.5 eV. Within 1.5 eV of the Fermi level it is lowest (0.27) at +0.90 eV."]}, "run_times": {"this_property": ["Our DFT code, r²SCAN single point with density of states (9 atoms, 648 k-points, 3,840-point k-mesh for the density of states): 42 s on 16 vCPUs (AMD EPYC)."]}}